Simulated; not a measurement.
{"material": "monolayer α-In₂Se₃ (tetrahedral In down) on Nb₂CS₂", "family": "contacts to monolayer semiconductors", "design": {"channel": "tetra-down-In2Se3", "contact": "Nb2CS2", "face": null}, "system": "monolayer α-In₂Se₃ (tetrahedral In down) on Nb₂CS₂", "channel": "α-In₂Se₃ (tetrahedral In down)", "contact": "Nb₂CS₂", "contact_structure": "sulfur-ended MXene", "contact_face": "(0001)", "method": "One unstrained sheet on a slab of the contact, relaxed in r²SCAN+rVV10 by our DFT code, with 0.1 eV of Gaussian smearing, from a structure that the learned potential PET-MAD had chosen and relaxed. The free sheet's HSE06 band edges, with spin–orbit shifts from r²SCAN in VASP, are placed by the electrostatic potential at the sheet's innermost atoms. The values are the cells' weighted mean.", "check_against_measurements": {"summary": "Against published spectra of 18 monolayers on clean conductors (such as those of Bruix et al.), hole barriers were 0.20 eV off (root mean square, and 0.64 at worst), and the change from one channel to another 0.13 eV off, while three monolayer transistors' electron barriers (Xing et al. and Liu et al.) were 0.16 to 0.63 eV under the calculated ones. The change from one contact to another is much less sure: in those spectra it was 0.23 eV off, no better than predicting no change (0.20), and in devices, mostly of thicker flakes that were calculated as one sheet, it was 0.34 eV off against 0.42, a gain that rests on one laboratory's series, with only 5 of 14 large calculated changes measured at half their size or more. One more measured contact gave no result, as its relaxation didn't settle. A later comparison, with one spectrum each of MoSSe, WSSe, PtTe₂, phosphorene, arsenene and PbI₂ (such as that of Sakano et al.), was worse: their hole barriers were 0.38 eV off (0.73 for phosphorene), and a change of channel 0.41 eV, against 0.73 for predicting none. Beyond those, only the dichalcogenides of Mo and W, PtSe₂, InSe and GaSe were compared. The other properties, the metallic compounds and most of the other contacts weren't.", "properties": {"electron barrier": {"bar": "missed, with an error of 0.23 eV in a change of contact in spectra, against 0.20 for predicting no change, though it met the bar in devices and, over all the spectra, for a change of channel", "least_change_taken_as_resolved": "0.45 eV"}, "hole barrier": {"bar": "missed, with an error of 0.23 eV in a change of contact in spectra, against 0.20 for predicting no change, though it met the bar in devices and, over all the spectra, for a change of channel", "least_change_taken_as_resolved": "0.45 eV"}}, "failed": {"a barrier's change between two contacts, against spectra": "an error in a change of 0.23 eV, against a bar of 0.40 and 0.20 for predicting no change, though it beat that against devices"}}, "limits": "This is an ideal, clean and static contact to an undoped sheet, unlike a metal that is evaporated straight onto one. The free sheet's edges are moved rigidly, which leaves out the contact's screening of the gap and the mixing of their states. Barriers read from transistors can be far lower. Only pure Fe, Co and Ni have spin, and no charge density wave is looked for, though a contact's free top layer can relax into one. The sheet can shift one thin slab's work function by up to about 0.3 eV.", "notes": ["its edges are moved with the potential at its middle, so once carriers enter a band that lies on one side, the barriers can be off by about 0.3 eV"], "definitions": "The electron barrier is the sheet's conduction edge less the Fermi level, and the hole barrier the Fermi level less its valence edge. The spacing is between the two facing planes of atoms. The work of separation parts the two without letting either relax.", "free_sheet": {"structure": "α", "lattice_A": [4.028, 4.028], "ionisation_energy_eV": 5.498, "electron_affinity_eV": 3.96}, "values": {"electron_barrier_eV": 1.314, "hole_barrier_eV": 0.224, "work_function_of_slab_underside_eV": 5.903, "vacuum_level_change_on_adding_sheet_eV": 0.743, "rigid_work_of_separation_J_per_m2": 0.263, "spacing_between_outer_planes_A": 3.327}, "cells": [{"contact_thickness": "2 layers", "contact_strains": [0.0221, 0.0221], "area_A2": 126.45, "weight": 1, "values": {"electron_barrier_eV": 1.314, "hole_barrier_eV": 0.224, "work_function_of_slab_underside_eV": 5.903, "vacuum_level_change_on_adding_sheet_eV": 0.743, "rigid_work_of_separation_J_per_m2": 0.263, "spacing_between_outer_planes_A": 3.327}, "largest_force_eV_per_A": 0.014, "structure_from_learned_potential": {"cell_A": [[12.083, 0.0, 0.0], [-6.042, 10.465, 0.0], [0.0, 0.0, 38.431]], "symbols": ["Se", "In", "Se", "In", "Se", "Se", "In", "Se", "In", "Se", "Se", "In", "Se", "In", "Se", "Se", "In", "Se", "In", "Se", "Se", "In", "Se", "In", "Se", "Se", "In", "Se", "In", "Se", "Se", "In", "Se", "In", "Se", "Se", "In", "Se", "In", "Se", "Se", "In", "Se", "In", "Se", "S", "S", "S", "S", "S", "S", "S", "S", "S", "S", "S", "S", "S", "Nb", "Nb", "Nb", "Nb", "Nb", "Nb", "Nb", "Nb", "Nb", "Nb", "Nb", "Nb", "Nb", "C", "C", "C", "C", "C", "C", "C", "C", "C", "C", "C", "C", "C", "Nb", "Nb", "Nb", "Nb", "Nb", "Nb", "Nb", "Nb", "Nb", "Nb", "Nb", "Nb", "Nb", "S", "S", "S", "S", "S", "S", "S", "S", "S", "S", "S", "S", "S", "S", "S", "S", "S", "S", "S", "S", "S", "S", "S", "S", "S", "S", "Nb", "Nb", "Nb", "Nb", "Nb", "Nb", "Nb", "Nb", "Nb", "Nb", "Nb", "Nb", "Nb", "C", "C", "C", "C", "C", "C", "C", "C", "C", "C", "C", "C", "C", "Nb", "Nb", "Nb", "Nb", "Nb", "Nb", "Nb", "Nb", "Nb", "Nb", "Nb", "Nb", "Nb", "S", "S", "S", "S", "S", "S", "S", "S", "S", "S", "S", "S", "S"], "positions_A": [[1.129, 4.387, 24.673], [1.112, 6.699, 25.909], [1.156, 6.694, 28.426], [3.176, 5.519, 30.121], [1.151, 4.357, 31.409], [-0.907, 7.841, 24.678], [-0.9, 10.167, 25.901], [-0.86, 10.173, 28.417], [1.155, 9.006, 30.116], [-0.866, 7.84, 31.409], [-2.918, 11.346, 24.706], [-2.908, 13.682, 25.904], [-2.876, 13.676, 28.42], [-0.856, 12.495, 30.091], [-2.871, 11.337, 31.405], [5.163, 4.367, 24.688], [5.141, 6.685, 25.92], [5.173, 6.693, 28.436], [7.201, 5.524, 30.094], [5.196, 4.352, 31.415], [3.136, 7.85, 24.689], [3.139, 10.173, 25.915], [3.169, 10.171, 28.432], [5.186, 9.014, 30.126], [3.17, 7.846, 31.431], [1.13, 11.317, 24.686], [1.131, 13.654, 25.89], [1.154, 13.665, 28.408], [3.169, 12.498, 30.088], [1.157, 11.338, 31.411], [9.175, 4.361, 24.651], [9.156, 6.68, 25.886], [9.2, 6.689, 28.404], [11.228, 5.521, 30.081], [9.217, 4.359, 31.399], [7.137, 7.852, 24.68], [7.141, 10.177, 25.906], [7.182, 10.175, 28.422], [9.213, 9.012, 30.091], [7.207, 7.846, 31.417], [5.138, 11.348, 24.675], [5.148, 13.678, 25.88], [5.179, 13.669, 28.399], [7.2, 12.5, 30.088], [5.185, 11.35, 31.413], [0.008, -0.009, 21.343], [3.255, 0.803, 21.321], [0.926, 3.205, 21.342], [-1.391, 5.634, 21.355], [-3.707, 8.054, 21.343], [6.494, 1.619, 21.337], [4.168, 4.02, 21.338], [1.854, 6.438, 21.352], [-0.461, 8.867, 21.339], [9.754, 2.412, 21.354], [7.429, 4.834, 21.353], [5.11, 7.242, 21.354], [2.788, 9.663, 21.353], [6.509, 8.581, 19.748], [-2.319, 9.389, 19.737], [1.393, 1.336, 19.739], [-0.931, 3.753, 19.752], [-3.25, 6.169, 19.751], [0.933, 10.2, 19.745], [4.646, 2.148, 19.735], [2.319, 4.56, 19.746], [0.002, 6.976, 19.75], [10.226, 0.534, 19.751], [7.901, 2.954, 19.749], [5.575, 5.366, 19.749], [3.253, 7.78, 19.753], [-4.184, 9.926, 18.582], [5.113, 0.271, 18.58], [2.784, 2.685, 18.581], [0.46, 5.099, 18.588], [-1.859, 7.512, 18.586], [8.365, 1.078, 18.588], [6.041, 3.493, 18.585], [3.715, 5.905, 18.588], [1.394, 8.32, 18.588], [-0.469, 1.879, 18.586], [9.294, 4.295, 18.589], [6.971, 6.708, 18.588], [4.646, 9.123, 18.59], [-0.004, -0.002, 17.422], [3.251, 0.804, 17.416], [0.925, 3.22, 17.422], [-1.396, 5.634, 17.424], [-3.72, 8.047, 17.422], [6.506, 1.612, 17.421], [4.18, 4.027, 17.421], [1.856, 6.44, 17.424], [-0.464, 8.854, 17.421], [9.757, 2.415, 17.424], [7.434, 4.83, 17.424], [5.11, 7.244, 17.424], [2.788, 9.66, 17.424], [6.506, 8.586, 15.828], [-2.324, 9.391, 15.828], [1.394, 1.342, 15.828], [-0.93, 3.756, 15.828], [-3.253, 6.171, 15.828], [0.93, 10.196, 15.828], [4.648, 2.147, 15.828], [2.324, 4.562, 15.828], [0.0, 6.976, 15.828], [10.224, 0.537, 15.828], [7.901, 2.952, 15.828], [5.577, 5.366, 15.828], [3.253, 7.781, 15.828], [0.0, 0.0, 12.525], [3.253, 0.805, 12.525], [0.93, 3.22, 12.525], [-1.394, 5.635, 12.525], [-3.718, 8.05, 12.525], [6.506, 1.61, 12.525], [4.183, 4.025, 12.525], [1.859, 6.44, 12.525], [-0.465, 8.855, 12.525], [9.76, 2.415, 12.525], [7.436, 4.83, 12.525], [5.112, 7.245, 12.525], [2.788, 9.66, 12.525], [6.506, 8.586, 10.929], [-2.324, 9.391, 10.929], [1.394, 1.342, 10.929], [-0.93, 3.756, 10.929], [-3.253, 6.171, 10.929], [0.93, 10.196, 10.929], [4.648, 2.147, 10.929], [2.324, 4.562, 10.929], [0.0, 6.976, 10.929], [10.224, 0.537, 10.929], [7.901, 2.952, 10.929], [5.577, 5.366, 10.929], [3.253, 7.781, 10.929], [-4.183, 9.928, 9.761], [5.112, 0.268, 9.761], [2.788, 2.683, 9.761], [0.465, 5.098, 9.761], [-1.859, 7.513, 9.761], [8.366, 1.073, 9.761], [6.042, 3.488, 9.761], [3.718, 5.903, 9.761], [1.394, 8.318, 9.761], [-0.465, 1.878, 9.761], [9.295, 4.293, 9.761], [6.971, 6.708, 9.761], [4.648, 9.123, 9.761], [0.0, 0.0, 8.599], [3.253, 0.805, 8.599], [0.93, 3.22, 8.599], [-1.394, 5.635, 8.599], [-3.718, 8.05, 8.599], [6.506, 1.61, 8.599], [4.183, 4.025, 8.599], [1.859, 6.44, 8.599], [-0.465, 8.855, 8.599], [9.76, 2.415, 8.599], [7.436, 4.83, 8.599], [5.112, 7.245, 8.599], [2.788, 9.66, 8.599], [6.506, 8.586, 7.0], [-2.324, 9.391, 7.0], [1.394, 1.342, 7.0], [-0.93, 3.756, 7.0], [-3.253, 6.171, 7.0], [0.93, 10.196, 7.0], [4.648, 2.147, 7.0], [2.324, 4.562, 7.0], [0.0, 6.976, 7.0], [10.224, 0.537, 7.0], [7.901, 2.952, 7.0], [5.577, 5.366, 7.0], [3.253, 7.781, 7.0]]}, "structure_after_dft": {"cell_A": [[12.083, 0.0, 0.0], [-6.042, 10.465, 0.0], [0.0, 0.0, 38.431]], "symbols": ["Se", "In", "Se", "In", "Se", "Se", "In", "Se", "In", "Se", "Se", "In", "Se", "In", "Se", "Se", "In", "Se", "In", "Se", "Se", "In", "Se", "In", "Se", "Se", "In", "Se", "In", "Se", "Se", "In", "Se", "In", "Se", "Se", "In", "Se", "In", "Se", "Se", "In", "Se", "In", "Se", "S", "S", "S", "S", "S", "S", "S", "S", "S", "S", "S", "S", "S", "Nb", "Nb", "Nb", "Nb", "Nb", "Nb", "Nb", "Nb", "Nb", "Nb", "Nb", "Nb", "Nb", "C", "C", "C", "C", "C", "C", "C", "C", "C", "C", "C", "C", "C", "Nb", "Nb", "Nb", "Nb", "Nb", "Nb", "Nb", "Nb", "Nb", "Nb", "Nb", "Nb", "Nb", "S", "S", "S", "S", "S", "S", "S", "S", "S", "S", "S", "S", "S", "S", "S", "S", "S", "S", "S", "S", "S", "S", "S", "S", "S", "S", "Nb", "Nb", "Nb", "Nb", "Nb", "Nb", "Nb", "Nb", "Nb", "Nb", "Nb", "Nb", "Nb", "C", "C", "C", "C", "C", "C", "C", "C", "C", "C", "C", "C", "C", "Nb", "Nb", "Nb", "Nb", "Nb", "Nb", "Nb", "Nb", "Nb", "Nb", "Nb", "Nb", "Nb", "S", "S", "S", "S", "S", "S", "S", "S", "S", "S", "S", "S", "S"], "positions_A": [[1.156, 4.38, 24.574], [1.144, 6.698, 25.809], [1.141, 6.694, 28.324], [3.154, 5.526, 30.006], [1.136, 4.366, 31.318], [-0.884, 7.841, 24.58], [-0.866, 10.162, 25.822], [-0.873, 10.174, 28.335], [1.137, 9.012, 30.008], [-0.88, 7.845, 31.32], [-2.885, 11.343, 24.619], [-2.876, 13.682, 25.817], [-2.885, 13.671, 28.331], [-0.874, 12.503, 30.005], [-2.891, 11.341, 31.321], [5.189, 4.362, 24.582], [5.164, 6.688, 25.811], [5.163, 6.69, 28.326], [7.182, 5.528, 29.992], [5.174, 4.365, 31.32], [3.158, 7.85, 24.565], [3.167, 10.169, 25.811], [3.156, 10.173, 28.326], [5.165, 9.017, 30.007], [3.152, 7.851, 31.326], [1.15, 11.317, 24.584], [1.16, 13.653, 25.802], [1.142, 13.661, 28.317], [3.151, 12.504, 29.991], [1.142, 11.341, 31.321], [9.199, 4.361, 24.55], [9.18, 6.68, 25.798], [9.189, 6.689, 28.314], [11.208, 5.525, 29.989], [9.195, 4.364, 31.312], [7.166, 7.858, 24.575], [7.169, 10.18, 25.816], [7.176, 10.178, 28.33], [9.193, 9.014, 30.004], [7.18, 7.85, 31.32], [5.167, 11.352, 24.573], [5.174, 13.681, 25.796], [5.17, 13.67, 28.312], [7.18, 12.505, 30.001], [5.163, 11.347, 31.319], [0.009, -0.007, 21.248], [3.254, 0.804, 21.223], [0.929, 3.208, 21.247], [-1.391, 5.637, 21.261], [-3.707, 8.054, 21.248], [6.496, 1.618, 21.242], [4.171, 4.019, 21.244], [1.856, 6.439, 21.26], [-0.462, 8.867, 21.245], [9.758, 2.412, 21.261], [7.431, 4.832, 21.26], [5.113, 7.242, 21.261], [2.788, 9.664, 21.26], [6.509, 8.582, 19.66], [-2.321, 9.391, 19.649], [1.394, 1.339, 19.65], [-0.93, 3.756, 19.665], [-3.253, 6.17, 19.664], [0.932, 10.201, 19.657], [4.645, 2.148, 19.647], [2.319, 4.562, 19.658], [-0.0, 6.979, 19.663], [10.227, 0.536, 19.664], [7.901, 2.953, 19.663], [5.574, 5.365, 19.662], [3.253, 7.782, 19.666], [-4.183, 9.924, 18.481], [5.115, 0.269, 18.48], [2.785, 2.685, 18.48], [0.462, 5.099, 18.489], [-1.858, 7.51, 18.486], [8.368, 1.076, 18.488], [6.043, 3.491, 18.485], [3.716, 5.904, 18.489], [1.396, 8.319, 18.489], [-0.467, 1.878, 18.486], [9.295, 4.294, 18.49], [6.972, 6.706, 18.489], [4.648, 9.122, 18.49], [-0.002, -0.003, 17.312], [3.253, 0.804, 17.306], [0.927, 3.221, 17.312], [-1.394, 5.635, 17.316], [-3.718, 8.047, 17.312], [6.509, 1.612, 17.31], [4.18, 4.028, 17.31], [1.858, 6.441, 17.315], [-0.462, 8.855, 17.311], [9.76, 2.415, 17.316], [7.436, 4.83, 17.315], [5.111, 7.244, 17.315], [2.79, 9.66, 17.315], [6.506, 8.586, 15.722], [-2.324, 9.391, 15.722], [1.394, 1.342, 15.722], [-0.93, 3.756, 15.722], [-3.253, 6.171, 15.722], [0.93, 10.196, 15.722], [4.648, 2.147, 15.722], [2.324, 4.562, 15.722], [0.0, 6.976, 15.722], [10.224, 0.537, 15.722], [7.901, 2.952, 15.722], [5.577, 5.366, 15.722], [3.253, 7.781, 15.722], [0.0, 0.0, 12.702], [3.253, 0.805, 12.702], [0.93, 3.22, 12.702], [-1.394, 5.635, 12.702], [-3.718, 8.05, 12.702], [6.506, 1.61, 12.702], [4.183, 4.025, 12.702], [1.859, 6.44, 12.702], [-0.465, 8.855, 12.702], [9.76, 2.415, 12.702], [7.436, 4.83, 12.702], [5.112, 7.245, 12.702], [2.788, 9.66, 12.702], [6.506, 8.586, 11.111], [-2.324, 9.391, 11.111], [1.394, 1.342, 11.111], [-0.93, 3.756, 11.111], [-3.253, 6.171, 11.111], [0.93, 10.196, 11.111], [4.648, 2.147, 11.111], [2.324, 4.562, 11.111], [0.0, 6.976, 11.111], [10.224, 0.537, 11.111], [7.901, 2.952, 11.111], [5.577, 5.366, 11.111], [3.253, 7.781, 11.111], [-4.183, 9.928, 9.936], [5.112, 0.268, 9.936], [2.788, 2.683, 9.936], [0.465, 5.098, 9.936], [-1.859, 7.513, 9.936], [8.366, 1.073, 9.936], [6.042, 3.488, 9.936], [3.718, 5.903, 9.936], [1.394, 8.318, 9.936], [-0.465, 1.878, 9.936], [9.295, 4.293, 9.936], [6.971, 6.708, 9.936], [4.648, 9.123, 9.936], [0.0, 0.0, 8.763], [3.253, 0.805, 8.763], [0.93, 3.22, 8.763], [-1.394, 5.635, 8.763], [-3.718, 8.05, 8.763], [6.506, 1.61, 8.763], [4.183, 4.025, 8.763], [1.859, 6.44, 8.763], [-0.465, 8.855, 8.763], [9.76, 2.415, 8.763], [7.436, 4.83, 8.763], [5.112, 7.245, 8.763], [2.788, 9.66, 8.763], [6.506, 8.586, 7.172], [-2.324, 9.391, 7.172], [1.394, 1.342, 7.172], [-0.93, 3.756, 7.172], [-3.253, 6.171, 7.172], [0.93, 10.196, 7.172], [4.648, 2.147, 7.172], [2.324, 4.562, 7.172], [0.0, 6.976, 7.172], [10.224, 0.537, 7.172], [7.901, 2.952, 7.172], [5.577, 5.366, 7.172], [3.253, 7.781, 7.172]]}}], "notes_on_the_results": {"notes": ["the sheet is polar, so its ionisation energy and affinity are those of the side that faces the contact; on the free sheet's far side the vacuum level differs from that side's by +1.36 eV, in r²SCAN", "in the slab's own method the sheet's valence edge lies at −0.08 eV from the Fermi level, so with 0.1 eV of smearing holes enter that band and hold the Fermi level there; the hole barrier uses HSE06's edge with its spin–orbit shift, which lies at −0.15 eV from that one"]}, "run_times": ["starting structure from the learned potential PET-MAD (175 atoms): 87 s on 16 vCPUs (AMD EPYC).", "r²SCAN+rVV10 relaxation in our DFT code (175 atoms): 857 s on 60 vCPUs (AMD EPYC).", "r²SCAN+rVV10 single point in our DFT code (175 atoms): 303 s on 60 vCPUs (AMD EPYC).", "r²SCAN+rVV10 single points on the whole and its two parts in our DFT code (175 atoms): 241 s on 60 vCPUs (AMD EPYC)."]}